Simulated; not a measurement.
{"formula": "BaAgCr2O8", "space_group": "P-1", "property": "altermagnetism and spin splitting", "method": {"name": "r²SCAN", "program": "dft", "known_error": "Its classing of a given order agreed with a second analysis for all 137 antiferromagnets in our tests, so it is as sure as the calculated order and structure."}, "notes": ["The remaining notes are on the crystal's structure and ground state.", "r²SCAN can choose the wrong magnetic order, or give one to a crystal that really has none."], "caution": "The crystal's structure or ground state is in some doubt; see the notes after the results.", "values": {"is_altermagnet": false, "largest_spin_moment_within_a_sphere_μB": 0.45}, "structure": {"cell": {"a": 5.26, "b": 7.862, "c": 8.714, "alpha": 78.79, "beta": 89.88, "gamma": 74.33}, "sites": [["Ag", "2i", 0.2492, 0.5008, 0.7497], ["Ba", "1a", 0, 0, 0], ["Ba", "1f", 0.5, 0, 0.5], ["Cr", "2i", 0.1078, 0.7447, 0.3763], ["Cr", "2i", 0.393, 0.2558, 0.1235], ["O", "2i", 0.0091, 0.9655, 0.3408], ["O", "2i", 0.1621, 0.3271, 0.6094], ["O", "2i", 0.2007, 0.3207, 0.9597], ["O", "2i", 0.2296, 0.312, 0.2717], ["O", "2i", 0.2712, 0.6895, 0.228], ["O", "2i", 0.3009, 0.6787, 0.5399], ["O", "2i", 0.3383, 0.671, 0.8931], ["O", "2i", 0.4927, 0.035, 0.1599]], "relaxed_in": "r²SCAN", "starting_structure": "a calculated one from the Alexandria database"}, "ground_state": {"method": "r²SCAN", "program": "dft", "energy_above_hull_meV_per_atom": 56, "magnetic_order": "antiferromagnetic"}, "notes_on_the_results": {"notes": ["In the calculated order, spins are opposed in half of the Ag–Ag pairs at 5.09 Å and in none at 5.26 Å. The real crystal's pattern can be another.", "It isn't an altermagnet, since a translation takes one spin's atoms to the other's, which makes the two spins' bands the same at every k-point. None of the orders that were searched is one.", "The remaining notes are on the crystal's structure and ground state.", "The crystal's relaxation began in space group R-3 with 12 atoms in the primitive cell, and didn't keep that symmetry.", "Against the structure on which the magnetic orders were first compared, the lowest one's relaxation strains the crystal by up to 5.2% and shifts atoms by up to 0.17 Å.", "Without a U, the gap in r²SCAN of a compound with moments on an open d shell can be several times too narrow."]}}